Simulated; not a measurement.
{"formula": "Ba3Si4", "space_group": "P4_2/mnm", "property": "surface energy and band edges", "of": {"face": "(0 0 1)", "terminations": ["2 Ba, with Ba at 0.96 Å beneath it as cut", "Ba, with 2 Si at 0.28 Å beneath it as cut"]}, "method": {"name": "r²SCAN on a slab", "program": "dft"}, "notes": ["The cut breaks 16.3 Ba–Si (3.29 to 3.55 Å) and 5.4 Ba–Ba (4.38 Å) bonds per nm², for the two new faces together.", "The slab's two sides differ, so its energy and stress are their means, and any pair of numbers is in the order of the terminations.", "The slab is bare and stoichiometric. A learned potential (PET-OMat) chose its cut and starting positions, from which r²SCAN relaxed it, with its middle held."], "caution": "Some of these results are doubtful; see the notes after them.", "values": {"mean_surface_energy_J_per_m2": null, "ionisation_energy_eV": null, "electron_affinity_eV": null}, "structure": {"cell": {"a": 8.585, "c": 11.909}, "sites": [["Ba", "4d", 0, 0.5, 0.25], ["Ba", "4e", 0, 0, 0.1689], ["Ba", "4f", 0.3368, 0.3368, 0], ["Si", "8i", 0.1027, 0.7003, 0], ["Si", "8j", 0.2006, 0.2006, 0.3546]], "relaxed_in": "r²SCAN", "starting_structure": "a calculated one from the Materials Project", "slab": {"atoms": 56, "thickness_A": 23.8, "surface_cell": {"a": 8.58, "b": 8.58, "gamma": 90.0}}}, "ground_state": {"method": "r²SCAN", "program": "dft", "energy_above_hull_meV_per_atom": 0, "magnetic_order": "none"}, "notes_on_the_results": {"notes": ["More than 3.5 Å below the face, neighbouring atoms move 0.5 Å against each other as the slab relaxes, so it may no longer be a piece of this crystal. So its figures are unreliable, and none is given as a value.", "The remaining notes are on the crystal's structure and ground state.", "In r²SCAN, a gap as narrow as this crystal's is often half the real one, or less."], "on_the_method": {"known_error": "None applies, since it gives no value."}}, "run_times": {"this_property": ["The learned potential PET-OMat, first guess at the structure, which DFT may not use (28 atoms): 9 s on 4 vCPUs (AMD EPYC).", "The learned potential PET-OMat, screening and relaxations of candidate slabs, 4 runs (at most 128 atoms): from 47 s (1 face) to 8.6 min (13 faces) on 16 vCPUs, summing to 13 min.", "r²SCAN relaxation in a fixed cell, 17 runs (cell with vacuum): from 22 s (28 atoms, 9 k-points, 6 steps) to 4.4 min (112 atoms, 15 k-points, 5 steps) on 16 vCPUs (AMD EPYC), summing to 29 min.", "r²SCAN single point, 23 runs: from 21 s (28 atoms, 294 k-points) to 5.8 min (112 atoms, 28 k-points, cell with vacuum) on 16 vCPUs (AMD EPYC), summing to 36 min.", "r²SCAN single point, 2 runs (28 atoms, 48 k-points): 24 to 28 s each on 4 vCPUs (AMD EPYC).", "r²SCAN single point with band energies, 2 runs (cell with vacuum): 4.1 min (84 atoms, 35 k-points, bands at 17 k-points) and 8.4 min (112 atoms, 28 k-points, bands at 14 k-points) on 16 vCPUs (AMD EPYC).", "r²SCAN single point with band energies (28 atoms, 32 k-points, bands at 1 k-point): 22 s on 4 vCPUs (AMD EPYC).", "HSE06 single point with band energies, 2 runs (28 atoms, 3×3×3 k-mesh): 41 s (bands at 1 k-point) and 58 s (bands at 5 k-points) on 32 vCPUs (AMD EPYC).", "HSE06 single point, 2 runs (56 atoms, 6 k-points, cell with vacuum): 19 to 23 min each on 32 vCPUs (AMD EPYC).", "HSE06 single point (56 atoms, 6 k-points, cell with vacuum): 52 min on 16 vCPUs (AMD EPYC).", "Together these used 61 vCPU-hours.", "These runs were for 6 cuts of its faces together."]}}